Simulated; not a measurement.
{"formula": "BaTiO3", "space_group": "C222_1", "property": "Seebeck coefficient against doping and temperature", "of": {"carriers": "holes"}, "method": {"name": "Boltzmann equation at a constant relaxation time, on HSE06's bands with spin–orbit coupling, as our own script fitted them to its levels and r²SCAN's", "program": "The DFT code and BoltzTraP2 26.3.1", "known_error": "In our only tests with gaps over 1 eV in r²SCAN, on three oxides and TiCoSb, whose gaps reach 2.2 eV, it fell short of all 14 measured coefficients, typically by a third. Our checks add no k-points between the lines that a note describes, so a value can occasionally be off by several times what they show, above all where many bands cross near an edge, as in a supercell."}, "notes": ["Each mass is that of one parabolic band with as many holes and the same conductivity or Seebeck coefficient.", "The values without an axis are for grains of all orientations side by side.", "While one sign of carrier conducts, the coefficient depends on how the relaxation time changes with energy, and not on its length. The second set of values has scattering in proportion to the density of states, which in doped crystals missed measurements by more, nearly always falling short, and sometimes had the wrong sign.", "Doping only moves the Fermi level in the static crystal's bands, which is crude at 10²¹ per cm³. Phonon drag and polarons are left out, and whether the crystal can be so doped or so heated isn't calculated.", "The remaining notes are on the crystal's structure and ground state.", "The crystal lies 6 meV per atom above another structure of this formula, a measured one (COD 9016624) in space group R3m.", "A real form can lie above another if it is made at high pressure or temperature. DFT can also misrank two forms, as r²SCAN puts rutile above anatase, and hcp Co above bcc.", "The gap in r²SCAN is typically 20 to 30% too narrow, by our tests."], "caution": "Some of these results are doubtful; see the notes after them.", "structure": {"cell": {"a": 5.764, "b": 9.914, "c": 13.987}, "sites": [["Ba", "4b", 0, 0.0009, 0.25], ["Ba", "8c", 0.0146, 0.3343, 0.0966], ["Ti", "4a", 0.0271, 0, 0], ["Ti", "8c", 0.0237, 0.3314, 0.8461], ["O", "4b", 0, 0.5208, 0.25], ["O", "8c", 0.0004, 0.1644, 0.9196], ["O", "8c", 0.2244, 0.2557, 0.7532], ["O", "8c", 0.2473, 0.0822, 0.0806], ["O", "8c", 0.2489, 0.0844, 0.4191]], "relaxed_in": "r²SCAN", "starting_structure": "a calculated one from the Materials Project"}, "values": {"net_doping_per_cm3": [1e+18, 1e+19, 1e+20, 1e+21], "seebeck_coefficient_microvolt_per_K": {"300 K": [596, 399, 213, 104], "600 K": [739, 541, 347, 183], "900 K": [811, 613, 416, 230]}, "seebeck_coefficient_with_scattering_by_density_of_states_microvolt_per_K": {"300 K": [528, 330, 141, 7], "600 K": [633, 435, 240, 76], "900 K": [709, 510, 314, 136]}, "seebeck_coefficient_by_axis_microvolt_per_K": {"a": {"300 K": [590, 392, 205, 94], "600 K": [732, 534, 341, 183], "900 K": [814, 615, 419, 236]}, "b": {"300 K": [610, 413, 229, 113], "600 K": [750, 552, 358, 187], "900 K": [816, 618, 420, 232]}, "c": {"300 K": [587, 390, 203, 101], "600 K": [727, 530, 336, null], "900 K": [null, null, null, null]}}, "conductivity_over_relaxation_time_1e18_per_ohm_m_s": {"300 K": [0.011, 0.11, 1.0, 7.1], "600 K": [0.0074, 0.074, 0.72, 6.1], "900 K": [0.0057, 0.057, 0.57, 5.2]}, "conductivity_over_relaxation_time_by_axis_1e18_per_ohm_m_s": {"a": {"300 K": [0.012, 0.12, 1.1, 6.7], "600 K": [0.0076, 0.076, 0.74, 6.0], "900 K": [0.0058, 0.058, 0.57, 5.2]}, "b": {"300 K": [0.012, 0.12, 1.2, 9.7], "600 K": [0.0094, 0.094, 0.92, 8.2], "900 K": [0.0075, 0.075, 0.74, 6.9]}, "c": {"300 K": [0.0084, 0.084, 0.77, 4.8], "600 K": [0.0053, 0.053, 0.51, null], "900 K": [null, null, null, null]}}, "fermi_level_below_the_valence_band_top_eV": {"300 K": [-0.12, -0.06, 0.01, 0.11], "600 K": [-0.31, -0.19, -0.07, 0.07], "900 K": [-0.53, -0.35, -0.17, 0.02]}, "conductivity_mass_in_electron_masses": {"300 K": [2.6, 2.6, 2.8, 4.0], "600 K": [3.8, 3.8, 3.9, 4.6], "900 K": [4.9, 4.9, 5.0, 5.4]}, "seebeck_mass_in_electron_masses": {"300 K": [2.2, 2.2, 2.3, 3.8], "600 K": [3.3, 3.3, 3.4, 4.1], "900 K": [3.9, 3.9, 3.9, 4.1]}, "highest_power_factor_over_relaxation_time_1e10_W_per_m_K2_s": {"300 K": 7.7, "600 K": 20, "900 K": 28}, "doping_at_that_power_factor_per_cm3": {"300 K": 1e+21, "600 K": 1e+21, "900 K": 1e+21}, "seebeck_coefficient_at_that_power_factor_microvolt_per_K": {"300 K": 104, "600 K": 183, "900 K": 230}, "gap_of_these_bands_eV": 3.6}, "ground_state": {"method": "r²SCAN", "program": "dft", "energy_above_hull_meV_per_atom": 6, "magnetic_order": "none"}, "notes_on_the_results": {"notes": ["The bands are r²SCAN's, corrected by a fit to HSE06's own levels at 36 k-points. Near the edges the fit misses a point that is left out of it by about 2 meV, on average.", "The bands have a gap of 3.60 eV, against a gap of 2.51 eV in r²SCAN with spin–orbit coupling.", "The sums count the calculated bands' states within 1.2 eV of the band edges, with BoltzTraP2's limit on the Fermi function's argument (fd._FD_XMAX) set to 60. For the second set, our script finds the mean squared velocity at each energy in bins of 0.005 meV, on up to eight randomly shifted k-meshes.", "BoltzTraP2 interpolated the bands from 243 k-points that symmetry leaves distinct, and misses further points near the edges by about 2 meV. The crystal's lattice planes lie up to 14.0 Å apart, so each k-point near a band edge was put on a line of 16 across the zone, at right angles to those planes. As a check, the sums were repeated with lines of half as many, and with a Fourier series that is smoother from one line to the next, each time with other random shifts. That changes the given tables of Seebeck coefficients and conductivities by 5% or less, with a coefficient's size taken as at least 86 μV/K and at most 500. Any that it changes by over 5%, or doesn't give, is null, as is an axis's coefficient wherever its conductivity is. So is any mass or power factor that rests on one, or itself changes by over 10%, or whose best doping isn't settled.", "The highest power factor is sought among the dopings of 10¹⁷ to 10²¹ per cm³ that give the coefficient the carriers' own sign, and leave the Fermi level within 0.5 eV of the gap. At 300, 600 and 900 K it is still rising at one of those limits."]}, "run_times": {"this_property": ["r²SCAN+SOC single point with band energies, 4 runs (30 atoms, 24 k-points): from 25 s (bands at 8 k-points) to 77 s (bands at 43 k-points) on 16 vCPUs (AMD EPYC), summing to 3.2 min.", "Gaussian-process model of a hybrid's correction to the bands, 3 runs: 1 to 2 s each on 4 vCPUs (AMD EPYC), summing to 5 s.", "HSE06+SOC single point with band energies, 5 runs (30 atoms, 12 k-points, bands at 6 k-points, light settings): 2.2 to 3.2 min each on 32 vCPUs (AMD EPYC), summing to 13 min.", "r²SCAN+SOC single point with band energies, 4 runs (30 atoms, 24 k-points, bands at 49 k-points): 2.7 to 7.2 min each on 16 vCPUs (Intel Xeon), summing to 16 min.", "BoltzTraP2, band interpolation and Boltzmann transport, 3 runs (30 atoms, 50 bands): from 45 s (134 irreducible k-points) to 52 s (243 irreducible k-points) on 4 vCPUs (AMD EPYC), summing to 2.5 min.", "Together these used 12 vCPU-hours."]}}